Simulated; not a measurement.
{"formula": "Li5Ce3S8", "space_group": "R-3m", "property": "orbital make-up of the electronic states", "method": {"name": "r²SCAN, with Löwdin's projections of the states", "program": "our DFT code", "known_error": "In our tests on 61 crystals, our DFT code and VASP agreed within 0.05 eV on a centre and 1 point on a share nine times in ten, but another choice of orbitals often changes a share by 10 to 60% of itself, and typically moves a centre by 0.1 eV, or by 0.3 for an early metal's d and 0.7 for a metal's p."}, "notes": ["Our DFT code projects the states on free atoms' orbitals, made orthogonal by Löwdin's method, and our own script averages over energy, so counts and shares are approximate.", "A shell's centre is the mean energy of the middle 80% of its filled states, over all its element's atoms, and its marks are the means around their 10% and 90% points. Its count includes its share of the bonds, so a formally empty shell has one too.", "Energies are from the Fermi level, and states are counted down to −12 eV, or −17 for Ce 5d and S 3p. A shell may have gaps between its marks, so its centre is a mean and needn't be a level. Weight in a distant band can pull a mark far out, and the centre too.", "Densities of states are of both spins, and are converged to about 5%, except beside narrow peaks and in dips. Those at the Fermi level are averaged over about 0.1 eV, so beside a steep edge they take in its tail.", "Most metals' empty p shells aren't projected on, so their neighbours' counts and shares take in part of that weight.", "The d shell of Ce is wide enough to take in part of the neighbours' states, so its weight in the filled states and at the Fermi level can be too high.", "These states are calculated without spin–orbit coupling, which would split Ce 4f.", "The remaining notes are on the crystal's structure and ground state.", "r²SCAN leaves the 4f electron of trivalent Ce at the Fermi level, which can make an insulator a metal. A partly filled 4f shell has several states in r²SCAN, and a calculation can end in one that is up to 0.1 eV per atom above the lowest.", "r²SCAN can give a metal moments that are too large, or that the real one lacks, and can choose the wrong order."], "caution": "The crystal's structure or ground state is in some doubt; see the notes after the results.", "values": {"filled_shells": {"Ce 5d": {"electrons_per_atom": 2.1, "centre_eV": null, "lower_mark_eV": null, "upper_mark_eV": -2.0}, "Ce 4f": {"electrons_per_atom": 1.0, "centre_eV": -1.26, "lower_mark_eV": -2.7, "upper_mark_eV": 0.0}, "S 3p": {"electrons_per_atom": 4.8, "centre_eV": -2.47, "lower_mark_eV": -3.7, "upper_mark_eV": -1.4}}, "states_at_the_fermi_level_per_eV_per_atom": 0.8, "mean_states_per_eV_per_atom_in_ranges_from_the_fermi_level": {"−1.5 to 0 eV": 0.32, "−0.3 to 0 eV": 0.19, "0 to 0.3 eV": 0.43, "0 to 1.5 eV": 1.71}, "shares_at_the_fermi_level_percent": {"Ce 4f": 99}, "states_at_the_fermi_level_per_eV_per_atom_of_its_element": {"Ce 5d": 0.011, "Ce 4f": 4.23, "S 3p": 0.006}}, "structure": {"cell": {"a": 7.926, "c": 18.348}, "sites": [["Li", "3a", 0, 0, 0], ["Li", "3b", 0, 0, 0.5], ["Li", "9d", 0.5, 0, 0.5], ["Ce", "9e", 0.5, 0, 0], ["S", "6c", 0, 0, 0.2463], ["S", "18h", 0.1647, 0.8353, 0.5842]], "relaxed_in": "r²SCAN", "starting_structure": "a calculated one from the Alexandria database"}, "ground_state": {"method": "r²SCAN", "program": "our DFT code", "energy_above_hull_meV_per_atom": 39, "magnetic_order": "ferromagnetic", "kind_of_order_is_decided_in_this_method": false}, "notes_on_the_results": {"notes": ["Part of Ce 5d lies far down, among the s bands, which pull its lower mark down to −12.2 eV, and can pull its centre too, which comes out at −4.10 eV, so neither is given as a value.", "Within 1.5 eV of the Fermi level the density of states, per eV and atom and averaged over about 0.1 eV, is highest (4.17) at +0.85 eV. It stays above half of that from +0.68 to +1.18 eV. Unaveraged, it is under 0.002, as in a gap or a very light band, from about −0.88 to −0.07 eV.", "The remaining notes are on the crystal's structure and ground state.", "The magnetic order is undecided, since the lowest states are too close to rank with confidence."]}, "run_times": {"this_property": ["Our DFT code, r²SCAN single point with density of states (16 atoms, 6×6×6 k-mesh, 10×10×10 k-mesh for the density of states, spin-polarised): 91 s on 16 vCPUs (Intel Xeon)."]}}